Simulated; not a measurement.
{"formula": "NH4In(C2O4)2·2H2O", "space_group": "P6_222", "property": "Bader charges", "method": {"name": "r²SCAN+rVV10, with Bader's analysis of the density", "program": "our DFT code", "known_error": "In our tests on over 100 crystals, our DFT code's and VASP's mean charges of an element differed by 0.01 e in the median, and by about 0.3 e at most, in perchlorates, where our DFT code's match a calculation with all the electrons."}, "notes": ["Sites are numbered by element in the order of the structure's list, and are given only where an element's atoms differ by 0.05 e or more.", "A Bader charge is not an oxidation state: in a salt it's usually smaller, and in an alloy it also counts how the atoms share the space.", "Our own script averages the atoms' charges, and gives any maximum of the density on a bond between two like atoms of a non-metal or metalloid to those atoms.", "The remaining notes are on the crystal's structure and ground state.", "The gap in r²SCAN+rVV10 is typically 20 to 30% too narrow, by our tests."], "values": {"mean_charges_e": {"N": -1.19, "H": 0.57, "In": 2.08, "C": 1.75, "O": -1.24}, "charges_of_unlike_sites_e": {"H1": 0.51, "H2": 0.63}, "mean_basin_volumes_Å3": {"N": 15.7, "H": 2.3, "In": 11.1, "C": 5.2, "O": 16.4}}, "structure": {"cell": {"a": 8.958, "c": 11.408}, "sites": [["N", "3a", 0, 0, 0], ["H", "12k", 0.026, 0.1038, 0.281], ["H", "12k", 0.0997, 0.3585, 0.1787], ["In", "3c", 0.5, 0, 0], ["C", "6j", 0.2103, 0.4206, 0.5], ["C", "6j", 0.3099, 0.6198, 0.5], ["O", "6h", 0.2445, 0, 0.5], ["O", "12k", 0.0772, 0.3454, 0.5614], ["O", "12k", 0.2435, 0.5516, 0.7769]], "relaxed_in": "r²SCAN+rVV10", "starting_structure": "a calculated one from the Materials Project"}, "ground_state": {"method": "r²SCAN+rVV10", "program": "our DFT code", "energy_above_hull_meV_per_atom": 42, "magnetic_order": "none"}, "notes_on_the_results": {"notes": ["The basins leave out 13% of the cell, where the density is under 0.001 electrons per bohr³."]}, "run_times": {"this_property": ["Our DFT code, r²SCAN+rVV10 single point with Bader charges (72 atoms, 100 k-points): 44 s on 16 vCPUs (AMD EPYC)."]}}